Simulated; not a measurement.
{"formula": "Ba2SiSe4", "space_group": "P2_1/m", "property": "point defect", "of": {"defect": "Si vacancy"}, "method": {"name": "HSE06 supercell at one k-point, with the atoms held where r²SCAN+rVV10 left them after a search in PBEsol, and corrected for its size", "program": "VASP 6.6.1, with our DFT code for the band gap and the permittivities, and pydefect 0.10.1 for the correction", "known_error": "This sort of defect wasn't checked systematically, but donors' levels deeper than 0.1 eV were 0.3 eV from measured ones on average, and anion vacancies' 0.5 eV; it binds localised holes less deeply than our study in r²SCAN, by up to 2 eV in the widest gaps."}, "notes": ["Charges from +2 to −4 were calculated, in a supercell of 56 atoms whose images lie 11.8 Å apart. There, at one mean-value k-point, away from Γ, VASP relaxed 47 defect structures with PBEsol, and then, with r²SCAN+rVV10, the best at each charge that the defect held. A relaxation stops, often at its first step in the second functional, once it is predicted to gain under 4 meV more in the first or 8 meV in the second, and that gain is counted. One that runs out of steps may have up to 50 meV left. The size correction (after Kumagai and Oba) uses a static permittivity of 10.3 to 18.2 by axis.", "At a charge of −2 or above, the vacancy's holes can bond the anions around it in many ways. So further starting structures brought those anions together, or moved one towards the empty site. The most promising new structures, if any, were also relaxed in r²SCAN+rVV10, and count where it finds them clearly lower. A still lower one isn't ruled out.", "The remaining notes are on the crystal's structure and ground state.", "The gap in r²SCAN+rVV10 is typically 20 to 30% too narrow, by our tests."], "caution": "Some of these results are doubtful; see the notes after them.", "values": {"host_band_gap_eV": 3.25, "stable_charges": [2, 1, 0, -2, -4], "transition_levels": [{"charges": "+2/+1", "above_valence_band_eV": 0.65, "below_conduction_band_eV": 2.6}, {"charges": "+1/0", "above_valence_band_eV": 0.82, "below_conduction_band_eV": 2.43}, {"charges": "0/-2", "above_valence_band_eV": 1.44, "below_conduction_band_eV": 1.81}, {"charges": "-2/-4", "above_valence_band_eV": 2.39, "below_conduction_band_eV": 0.86}]}, "structure": {"cell": {"a": 6.878, "b": 7.03, "c": 9.194, "beta": 109.24}, "sites": [["Ba", "2e", 0.2088, 0.25, 0.0415], ["Ba", "2e", 0.2956, 0.25, 0.5813], ["Si", "2e", 0.8007, 0.25, 0.2148], ["Se", "2e", 0.589, 0.25, 0.3595], ["Se", "2e", 0.6444, 0.25, 0.9534], ["Se", "4f", 0.0112, 0.5052, 0.277]], "relaxed_in": "r²SCAN+rVV10", "starting_structure": "a calculated one from the Materials Project"}, "ground_state": {"method": "r²SCAN+rVV10", "program": "our DFT code", "energy_above_hull_meV_per_atom": 0, "magnetic_order": "none"}, "notes_on_the_results": {"notes": ["VASP then ran HSE06 on eight of the defect's structures and on the perfect cell, with the atoms held. Those are the states that were stable in r²SCAN or might become so, and the hybrid hasn't tested any other charge. The valence-band top is the perfect cell's highest level, moved by r²SCAN's step from its k-point to the true top, and the gap of 3.2 eV is HSE06's by our DFT code.", "As the Fermi level rises through the gap, the defect's charge goes from +2 to +1, then 0, then −2, then −4. (+2/+1) lies 0.65 eV above the valence-band top and 2.60 eV below the conduction-band bottom. (+1/0) lies 0.82 eV above the valence-band top and 2.43 eV below the conduction-band bottom. (0/−2) lies 1.44 eV above the valence-band top and 1.81 eV below the conduction-band bottom. It takes more than one electron at once (negative U), and there the charge −1 lies 0.23 eV higher. (−2/−4) lies 2.39 eV above the valence-band top and 0.86 eV below the conduction-band bottom. It takes more than one electron at once (negative U), and there the charge −3 lies 0.23 eV higher.", "Counting from the valence-band top, the study from r²SCAN+rVV10's energies, in the same gap, has (+2/+1) at 0.40 eV; (+1/0) at 0.85 eV; (0/−2) at 1.35 eV; (−2/−3) at 2.28 eV; (−3/−4) at 2.34 eV. That study's energy at a charge of −3 isn't plain r²SCAN's, whose self-interaction tends to spread a carrier. The trapped hole's energy is taken from its orbital, as calculated in the same structure without that carrier.", "At a charge of −4, its 4 nearest Se (at first 2.26 to 2.29 Å away) move by 0.1 to 0.6 Å outwards. At a charge of −2, its 4 nearest Se (at first 2.26 to 2.29 Å away) move by up to 0.4 Å outwards and 0.4 Å inwards, and two Se have formed a bond of 2.42 Å. At a charge of 0, one Se atom nearby moves 1.5 Å towards the site, and then has 2 Se at 2.36 Å. At a charge of +1, with one unpaired electron and 87% of the atoms' spin on three Se, one Se atom nearby moves 2.1 Å, into the empty site, and then has 3 Se at 2.39 to 2.55 Å. At a charge of +2, one Se atom nearby moves 2.4 Å, into the empty site, and then has 2 Se at 2.34 to 2.48 Å, while one other Se atom moves 1.7 Å, and 4 atoms have between them formed 3 Se–Se bonds of 2.32 to 2.48 Å.", "With self-interaction taken out, the study in r²SCAN traps a hole 2.34 eV from the valence-band top, at a charge of −3. Methods can differ by half an eV or more on such a carrier, even on one structure.", "At a charge of +1 it has in effect become Se on Si's site beside a vacancy of Se. No barrier to that change was calculated, so a plain vacancy may persist, with other levels. Only the nearest neighbours are listed, so longer bonds may be left out.", "The charge +1 is stable by only 0.08 eV, which is within this method's error, so it may not be stable at all. HSE06 often makes so wide a gap too narrow, by a few tenths of an eV or, in the widest, by over 2 eV, so levels may lie further from one edge or both than is given, and one just inside the true gap may be missed.", "The remaining notes are on the crystal's structure and ground state.", "Learned potentials relaxed some other structures of this formula and put them higher, and DFT didn't calculate them, so one may still be lower."]}, "run_times": {"this_property": ["Our DFT code, r²SCAN single point, 2 runs (14 atoms): 5 s (24 k-points) and 21 s (96 k-points) on 4 vCPUs.", "Our DFT code, r²SCAN single point with band energies, 4 runs (14 atoms): from 14 s (24 k-points, bands at 11 k-points) to 31 s (24 k-points, bands at 75 k-points) on 4 vCPUs, summing to 90 s.", "Our DFT code, HSE06 single point with band energies (14 atoms, 24 k-points, bands at 1 k-point): 2.8 min on 16 vCPUs (AMD EPYC).", "Our DFT code, r²SCAN DFPT Γ-point phonons, permittivity and Born charges with their ground state (14 atoms, 36 k-points, 96-point k-mesh for the density and further k-points of its own for the field's response): 2.9 min on 16 vCPUs (AMD EPYC).", "pydefect, finite-size charge corrections, 55 runs: 2 to 6 s each on 4 vCPUs, summing to 2.4 min.", "Its runs, timed or not, include those on the perfect crystal, and the semilocal search for the defect's structures."]}}